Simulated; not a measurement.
{"formula": "SrIn2S4", "space_group": "Fddd", "property": "point defect", "of": {"defect": "interstitial In"}, "method": {"name": "r²SCAN+rVV10 supercell at one k-point, searched from several starting structures in PBEsol, corrected for its size, and set against HSE06's band edges", "program": "VASP 6.6.1, with our DFT code for the band edges and the permittivity, and pydefect 0.10.1 for the correction"}, "notes": ["Charges from +3 to +1 were calculated, in a supercell of 56 atoms whose images lie 12.3 Å apart. There, at one mean-value k-point, away from Γ, VASP relaxed eight defect structures with PBEsol, and then, with r²SCAN+rVV10, the best at each charge that the defect held. A relaxation stops, often at its first step in the second functional, once it is predicted to gain under 4 meV more in the first or 8 meV in the second, and that gain is counted. One that runs out of steps may have up to 50 meV left. The size correction (after Kumagai and Oba) uses a static permittivity of 8.1 to 10.9 by axis.", "The remaining notes are on the crystal's structure and ground state.", "The gap in r²SCAN+rVV10 is typically 20 to 30% too narrow, by our tests."], "caution": "Some of these results are doubtful; see the notes after them.", "structure": {"origin_choice": 2, "cell": {"a": 13.066, "b": 20.901, "c": 21.098}, "sites": [["Sr", "8a", 0.125, 0.125, 0.125], ["Sr", "8b", 0.125, 0.125, 0.625], ["Sr", "16f", 0.125, 0.3717, 0.125], ["In", "32h", 0.0911, 0, 0.9464], ["In", "32h", 0.1242, 0.2507, 0.488], ["S", "32h", -0.0011, 0.0895, 0.9997], ["S", "32h", 0.006, 0.0016, 0.1565], ["S", "32h", 0.0014, 0.0888, 0.5], ["S", "32h", 0.0182, -0.0014, 0.6628]], "relaxed_in": "r²SCAN+rVV10", "starting_structure": "a measured one from the Crystallography Open Database"}, "values": {"host_band_gap_eV": 3.22, "stable_charges": [3, 2, 1, 0], "further_charges_may_be_stable": true, "transition_levels": [{"charges": "+3/+2", "above_valence_band_eV": 0.82, "below_conduction_band_eV": 2.4}, {"charges": "+2/+1", "above_valence_band_eV": 0.82, "below_conduction_band_eV": 2.39}, {"charges": "+1/0", "above_valence_band_eV": 3.17, "below_conduction_band_eV": 0.04, "kind": "shallow donor"}], "formation_energy_with_fermi_level_at_valence_band_top_eV": {"+3": -2.75, "+2": -1.93, "+1": -1.1, "0": 2.07}, "formation_energy_with_fermi_level_in_mid_gap_eV": 0.51, "growth_for_these_energies": {"favours_the_defect": "most", "chemical_potentials_from_elements_at_0_K_eV": {"In": -0.14}, "in_equilibrium_with": ["solid SrS from the Materials Project", "solid InS from the Materials Project"]}, "opposite_growth": {"chemical_potentials_from_elements_at_0_K_eV": {"In": -2.05}, "in_equilibrium_with": ["elemental S", "solid SrS from the Materials Project"], "adds_to_formation_energy_eV": 1.91}, "unpaired_electrons": {"+3": 0, "+2": 1, "+1": 0}, "capture_of_a_carrier": {"charge_before": 2, "captures": "electron", "zero_phonon_line_eV": 2.39, "relaxation_energy_eV": 0.71, "mean_phonon_energy_meV": 24, "huang_rhys_factor": 29.4, "classical_barrier_to_nonradiative_capture_eV": 1.01, "emission_peak_if_radiative_eV": 1.69, "emission_width_at_300_K_eV": 0.47}}, "ground_state": {"method": "r²SCAN+rVV10", "program": "our DFT code", "energy_above_hull_meV_per_atom": 0, "magnetic_order": "none"}, "notes_on_the_results": {"notes": ["Aligned by the mean electrostatic potential, HSE06's valence-band top lies 0.39 eV below r²SCAN+rVV10's, and its conduction-band bottom 0.17 eV above r²SCAN+rVV10's, whose gap is 2.66 eV with the supercell's settings. Unless it is said below, a deep level stays put while those edges move, so its depth changes by that edge's shift.", "The level (+1/0) is shallow: no supercell had that charge, and a hydrogen-like model with a calculated band mass of 0.29 free-electron masses binds it by roughly 0.043 eV.", "At a charge of +3, it has 4 S at 2.50 Å, and 2 S atoms have moved 0.7 Å towards it. At a charge of +2, with one unpaired electron and 46% of the atoms' spin on one In, it has 4 S at 2.64 to 2.86 Å. At a charge of +1, it has 6 S at 2.87 to 3.40 Å, 4 In at 3.36 to 3.50 Å and 2 Sr at 3.47 Å.", "From its element at 0 K, whatever else that would form, it costs 0.14 eV less.", "At a charge of +2 the defect can capture an electron from the conduction-band bottom, which frees 2.39 eV. The atoms then move, by 5.6 amu^½ Å in mass-weighted distance, and give 0.71 eV to phonons, so the emission peaks at 1.69 eV. Of that relaxation, 0.11 eV is the correction for the cell's size, mostly for the ions' polarisation beyond it. The motion and its forces are only those within the cell. By the forces that set off that motion, the phonons' mean energy is 24 meV, and so the Huang–Rhys factor is 29. That makes the band 0.31 eV wide at half its height in the cold, and 0.47 eV at 300 K. The two states' parabolas cross 1.0 eV up, which is the classical barrier to capture without light. Any error in HSE06's gap passes into these energies. Stiff modes rule the phonons' mean energy, so the Huang–Rhys factor is a lower bound. In our tests in GaN, this method's emission peaks were 0.15 to 0.9 eV too low.", "No run was made at a charge of 0, so a deeper state there isn't ruled out. No run was made at a negative charge, since the search stops where PBEsol shows no level of the defect's own for more electrons, so such a state isn't ruled out. No search was made for a distortion that traps its electron on the host's atoms, and one so light is taken to stay free.", "With the Fermi level less than 1.10 eV above the valence-band top its energy is below zero, so it would form until it had pushed the Fermi level back.", "The size correction reaches 2.0 eV, so the energy at a charge of +3 is less sure. The charge +2 is stable by only 0.01 eV, which is within this method's error, so it may not be stable at all. Each charge's spin was chosen at a k-point that splits degenerate levels, and in PBEsol unless another came close there, so a higher one may be the true one. Only its likeliest places were calculated, so a lower one may have been missed. Only the nearest neighbours are listed, so longer bonds may be left out. HSE06 often makes so wide a gap too narrow, by a few tenths of an eV or, in the widest, by over 2 eV, so levels may lie further from one edge or both than is given, and one just inside the true gap may be missed. The edges' error also passes into the formation energies of charged states, and of those with a shallow or localised carrier."], "on_the_method": {"known_error": "This sort of defect wasn't checked systematically, but donors' levels deeper than 0.1 eV were 0.4 eV from measured ones on average, and anion vacancies' 0.6 eV; formation energies were 0.5 eV off for Schottky and Frenkel pairs, nearly all in halides, and a like calculation of neutral oxygen vacancies was 0.8 eV off."}}, "run_times": {"this_property": ["Our DFT code, r²SCAN single point, 2 runs (56 atoms): 15 s (2×2×2 k-mesh) and 24 s (3×3×3 k-mesh) on 16 vCPUs (AMD EPYC).", "Our DFT code, r²SCAN single point with band energies, 2 runs (56 atoms, 2×2×2 k-mesh): 33 s (bands at 11 k-points) and 68 s (bands at 36 k-points) on 16 vCPUs (AMD EPYC).", "Our DFT code, HSE06 single point with band energies (56 atoms, 4 k-points, bands at 2 k-points): 4.2 min on 32 vCPUs (AMD EPYC).", "Our DFT code, r²SCAN single point with band energies (56 atoms, 3×3×3 k-mesh, bands at 4 k-points): 26 s on 16 vCPUs (AMD EPYC).", "Our DFT code, r²SCAN DFPT Γ-point phonons, permittivity and Born charges with their ground state (56 atoms, 16 k-points, further k-points of its own for the field's response): 10 min on 16 vCPUs (AMD EPYC).", "pydefect, finite-size charge corrections, 13 runs: 2 to 3 s each on 4 vCPUs, summing to 31 s.", "Its runs, timed or not, include those on the perfect crystal, and any on an element, but not those behind its hull of competing phases."]}}